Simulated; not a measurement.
{"formula": "MgGeN2", "space_group": "Pna2_1", "property": "point defect", "of": {"defect": "Sb on Ge's site"}, "method": {"name": "DD-RSH-CAM supercell at one k-point, with the atoms held where r²SCAN left them after a search in PBEsol, and corrected for its size", "program": "VASP 6.6.1, with our DFT code for the band gap and the permittivities, and pydefect 0.10.1 for the correction", "known_error": "Seventeen donors' levels were 0.19 eV from measured ones on average, but the six deeper than 0.1 eV were 0.4 off and the worst 1.7."}, "notes": ["Charges from +1 to −1 were calculated, in a supercell of 64 atoms whose images lie 10.0 Å apart. There, at one mean-value k-point, away from Γ, VASP relaxed ten defect structures with PBEsol, and then, with r²SCAN, the best at each charge that the defect held. A relaxation stops, often at its first step in the second functional, once it is predicted to gain under 4 meV more in the first or 8 meV in the second, and that gain is counted. One that runs out of steps may have up to 50 meV left. The size correction (after Kumagai and Oba) uses a static permittivity of 8.0 to 9.4 by axis.", "VASP then ran DD-RSH-CAM on four of the defect's structures and on the perfect cell, with the atoms held. Those are the states that were stable in r²SCAN or might become so, and the hybrid hasn't tested any other charge. The valence-band top is the perfect cell's highest level, moved by r²SCAN's step from its k-point to the true top, and the gap of 4.9 eV is DD-RSH-CAM's by our DFT code. DD-RSH-CAM's share of exact exchange falls from 100% at short range to 22% at long range, which is the inverse of the crystal's electronic permittivity, and is half way between at 0.4 Å.", "Only the nearest neighbours are listed, so longer bonds may be left out.", "The remaining notes are on the crystal's structure and ground state.", "The gap in r²SCAN is typically 20 to 30% too narrow, by our tests."], "caution": "Some of these results are doubtful; see the notes after them.", "structure": {"cell": {"a": 5.497, "b": 6.606, "c": 5.171}, "sites": [["Mg", "4a", 0.0849, 0.1234, 0], ["Ge", "4a", 0.0736, 0.6258, 0.0078], ["N", "4a", 0.0598, 0.6066, 0.3673], ["N", "4a", 0.1006, 0.1439, 0.406]], "relaxed_in": "r²SCAN", "starting_structure": "a calculated one from the Materials Project"}, "values": {"host_band_gap_eV": 4.86, "stable_charges": null, "transition_levels": [{"charges": "+1/-1", "above_valence_band_eV": null, "below_conduction_band_eV": null}]}, "ground_state": {"method": "r²SCAN", "program": "our DFT code", "energy_above_hull_meV_per_atom": 0, "magnetic_order": "none"}, "notes_on_the_results": {"notes": ["As the Fermi level rises through the gap, the defect's charge seems to go from +1 to −1. (+1/−1) isn't settled: at a charge of 0, the study in r²SCAN, with self-interaction taken out, traps its electron, and the hybrid binds it less than that study does, and by under 0.6 eV if at all, on a structure from that study. Whatever that state's energy, the charges +1 and −1 cross 4.41 eV above the valence-band top and 0.45 eV below the conduction-band bottom, so the donor level is at least that deep. The charge of −1 may not be stable at all, since the state at a charge of 0 may lie lower.", "Counting from the valence-band top, the study from r²SCAN's energies, in HSE06's gap of 4.1 eV, has (+1/0) at 3.29 eV; (0/−1) unsettled at 4.08 eV. That puts (+1/0) 0.85 eV below HSE06's conduction-band bottom. That study's energy at a charge of 0 isn't plain r²SCAN's, whose self-interaction tends to spread a carrier. The trapped electron's energy is taken from its orbital, as calculated in the same structure without that carrier. Not all of that study's levels are settled.", "At a charge of +1, it has 4 N at 1.98 Å, where Ge had 4 N at 1.86 Å. At a charge of −1, it has 3 N at 2.03 to 2.08 Å, where Ge had 4 N at 1.86 Å, and one N atom has moved 1.0 Å away from the defect's site.", "At a charge of −1, DD-RSH-CAM leaves a force of 0.8 eV/Å, net of any in the perfect cell, on an atom, so that state might gain up to some tenths of an eV by relaxing. With self-interaction taken out, the study in r²SCAN traps an electron 0.85 eV from the conduction-band bottom, at a charge of 0. Methods can differ by half an eV or more on such a carrier, even on one structure.", "These further numbers aren't settled. A state at a charge of 0 isn't counted, since a carrier is bound less than in r²SCAN with its self-interaction taken out. If it is counted, then by DD-RSH-CAM's own states, at +1, 0 and −1, the metastable (+1/0) lies 0.36 eV below the conduction-band bottom.", "The remaining notes are on the crystal's structure and ground state.", "An estimate puts this formula's other structure higher. It rests on a stored DFT result in our DFT code's r²SCAN+rVV10, shifted by a fit to the scale of our DFT code's r²SCAN. Only the shift depends on a structure that a learned potential relaxed."]}, "run_times": {"this_property": ["Our DFT code, r²SCAN DFPT permittivity and Born charges with their ground state (16 atoms, 54 k-points, 54-point k-mesh for the density and further k-points of its own for the field's response): 29 s on 16 vCPUs (Intel Xeon).", "Our DFT code, RPA@r²SCAN dielectric matrix at one q-point with its ground state (16 atoms, 2 k-points, 783 empty bands, 150 eV screening cutoff): 13 s on 16 vCPUs (AMD EPYC).", "Our DFT code, DD-RSH-CAM single point (16 atoms, 36 k-points): 28 s on 16 vCPUs (AMD EPYC).", "Our DFT code, DD-RSH-CAM's screened stand-in single point with band energies (16 atoms, 36 k-points, bands at 1 k-point): 35 s on 16 vCPUs (AMD EPYC).", "Our DFT code, r²SCAN single point (16 atoms, 54 k-points): 16 s on 4 vCPUs (AMD EPYC).", "Our DFT code, HSE06 single point with band energies (16 atoms, 36 k-points, bands at 1 k-point): 32 s on 16 vCPUs (Intel Xeon).", "Our DFT code, r²SCAN single point with band energies (16 atoms, 108 k-points, bands at 4 k-points): 24 s on 4 vCPUs (AMD EPYC).", "Our DFT code, r²SCAN DFPT Γ-point phonons, permittivity and Born charges with their ground state (16 atoms, 54 k-points, 54-point k-mesh for the density and further k-points of its own for the field's response): 37 s on 16 vCPUs (AMD EPYC).", "pydefect, finite-size charge corrections, 18 runs: 2 to 3 s each on 4 vCPUs, summing to 44 s.", "Its runs, timed or not, include those on the perfect crystal, and the semilocal search for the defect's structures."]}}